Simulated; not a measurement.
{"formula": "Na2SnGe2O6(OH)2", "space_group": "P-1", "property": "band gap under pressure", "method": {"name": "r²SCAN, from cells of slightly less and more volume with the shape and atoms relaxed, at 0 K", "program": "dft", "known_error": "In our tests of r²SCAN on nine mostly stiff crystals without moments, the gap's dE/d ln V was on average 1.0 eV from the measured one and its dE/dP 7 meV per GPa, though a soft crystal's error per GPa can be many times that."}, "notes": ["The slopes leave out spin–orbit coupling, which can change them.", "The remaining notes are on the crystal's structure and ground state.", "The gap in r²SCAN is typically 20 to 30% too narrow, by our tests."], "values": {"gap_slope_with_pressure_meV_per_GPa": 38.1, "gap_slope_with_log_volume_eV": -2.37, "least_direct_gap_slope_with_log_volume_eV": -2.65, "hydrostatic_bulk_modulus_GPa": 62.3}, "structure": {"cell": {"a": 5.537, "b": 5.867, "c": 11.365, "alpha": 88, "beta": 79.7, "gamma": 75.77}, "sites": [["Na", "2i", -0.009, 0.8244, 0.6504], ["Na", "2i", 0.2617, 0.4203, 0.062], ["Sn", "1a", 0, 0, 0], ["Sn", "1f", 0.5, 0, 0.5], ["Ge", "2i", 0.1783, 0.2837, 0.7497], ["Ge", "2i", 0.3261, 0.5604, 0.3748], ["O", "2i", 0.1322, 0.5582, 0.2662], ["O", "2i", 0.1644, 0.0637, 0.1406], ["O", "2i", 0.1576, 0.2526, 0.903], ["O", "2i", 0.2467, 0.8323, 0.4466], ["O", "2i", 0.2802, 0.3219, 0.4627], ["O", "2i", 0.2945, 0.0249, 0.6687], ["O", "2i", 0.3135, 0.7388, 0.938], ["O", "2i", 0.3595, 0.496, 0.7079], ["H", "2i", 0.3414, 0.982, 0.1256], ["H", "2i", 0.3131, 0.7011, 0.8557]], "relaxed_in": "r²SCAN", "starting_structure": "a calculated one from the Materials Project"}, "ground_state": {"method": "r²SCAN", "program": "dft", "energy_above_hull_meV_per_atom": 0, "band_gap_eV": 3.65, "band_gap_with_spin_orbit_eV": 3.65, "magnetic_order": "none"}, "notes_on_the_results": {"notes": ["With 2% less and more volume (steps of 0.02 in ln V), and the shape and atoms relaxed, the pressure changes by +1.30 and −1.19 GPa, which is a bulk modulus of 62.3 GPa. Each 1% of volume changes a by 0.39%, b by 0.25% and c by 0.32%, and the angles too.", "The r²SCAN gap changes by +46 meV when squeezed and by −49 meV when stretched, so dE/d ln V is −2.37 eV and dE/dP is 38.1 meV per GPa.", "The least direct gap changes by +51 meV when squeezed and by −55 meV when stretched, so its dE/d ln V is −2.65 eV and its dE/dP is 42.5 meV per GPa."]}, "run_times": {"this_property": ["r²SCAN relaxation in a fixed cell, 9 runs (30 atoms, 120 k-points): from 38 s (4 steps) to 61 s (6 steps) on 16 vCPUs (AMD EPYC), summing to 7.5 min.", "r²SCAN single point with band energies, 3 runs (30 atoms, bands at 55 k-points): from 13 s to 14 s (both of those: 30 k-points) on 16 vCPUs (AMD EPYC), summing to 40 s.", "Together these used 2.2 vCPU-hours."]}}